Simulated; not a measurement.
{"formula": "U2O3Cl4", "space_group": "C2/m", "property": "relaxed structure and formation energy", "method": {"name": "r²SCAN+rVV10", "program": "dft", "known_error": "On compounds of Pa to Cm in our tests, with or without rVV10, it missed over 50 measured formation enthalpies by 0.07 to 0.08 eV per atom and 147 volumes by 2.2% on average. Its competing phases and elements may have used any of our builds. Put on one zero, their energies agreed within 0.13 meV per atom in nine of ten, but about one magnetic run in fifty ended in another state."}, "notes": ["A learned potential took the relaxation's first steps, and DFT finished it. No distortion of lower symmetry was looked for, except any that an order of spins or orbitals brings, so the crystal may be unstable against one.", "The values with spin–orbit coupling rest on a further run, with no atom moved and the spins started along c. All the others leave it out. With Pa to Cm we haven't tested the coupling's effect on the formation energy against measurement, and it can differ much between functionals and between programs.", "The hull is built from a list of measured and predicted phases of these elements, in the same method. Most of those were relaxed by a learned potential and then loosely by DFT, which in a few left the potential's cell as it was.", "In our tests the cohesive energies of Th to Cm missed by up to 1 eV per atom.", "A label such as O1 counts that element's sites, in the structure's order.", "The formation energy is relative to α-U, O₂ molecules and Cl₂ molecules.", "A partly filled 5f shell has several states in r²SCAN, and a calculation can end in one that is up to 0.1 eV per atom above the lowest, with another gap and another ranking of the magnetic orders.", "The moments on uranium are the spins alone, without the orbital moment, which opposes the spin and is usually as large or larger. The real moments on uranium, and their order, may be quite different, or they may vanish.", "Uranium has no stable isotope, so this crystal is radioactive.", "With spin–orbit coupling a gap in r²SCAN+rVV10 is usually too narrow, so it needn't be nearer the real one than the gap without.", "r²SCAN+rVV10 can choose the wrong magnetic order, or give one to a crystal that really has none."], "caution": "Some of these results are doubtful; see the notes after them.", "values": {"formation_energy_eV_per_atom": -2.709, "energy_above_hull_meV_per_atom": 42, "cohesive_energy_eV_per_atom": 5.58, "band_gap_eV": 1.3, "gap_is_direct": true, "least_direct_gap_eV": 1.3, "density_g_per_cm3": 5.35, "volume_Å3_per_atom": 22.98, "magnetic_order": "antiferromagnetic", "kind_of_order_is_decided_in_this_method": true, "net_moment_μB_per_formula_unit": 0.0, "formation_energy_with_spin_orbit_eV_per_atom": -2.737, "band_gap_with_spin_orbit_eV": 1.01, "dimensions_of_bonding": 2, "is_polar": false, "nearest_neighbours_Å": {"U–O": 2.04, "U–Cl": 2.57}, "neighbours": {"U": "3 O (2 at 2.04 and 1 at 2.05 Å) and 3 Cl (1 at 2.57, 1 at 2.71 and 1 at 2.76 Å) [UO₃Cl₃ octahedron, uneven bonds, angles 75 to 119°; 2 more Cl at 3.65 Å]", "O1": "2 U at 2.05 Å (180° apart)", "O2": "2 U at 2.04 Å (173° apart)", "Cl1": "2 U at 2.71 and 2.76 Å (105° apart)", "Cl2": "1 U at 2.57 Å"}, "lowest_mixture_of_other_formulas": [{"formula": "UOCl3", "space_group": "Cmcm", "share_of_atoms": 0.556, "formation_energy_eV_per_atom": -2.436, "structure_is_from": "our own calculations"}, {"formula": "UO2Cl", "space_group": "Cmcm", "share_of_atoms": 0.444, "formation_energy_eV_per_atom": -3.098, "structure_is_by_analogy": true}], "energy_above_that_mixture_meV_per_atom": 21}, "structure": {"cell": {"a": 16.051, "b": 4.08, "c": 7.28, "beta": 119.79}, "sites": [["U", "4i", 0.0771, 0, 0.3245], ["O", "2a", 0, 0, 0], ["O", "4i", 0.4319, 0, 0.6822], ["Cl", "4i", 0.1021, 0, 0.7282], ["Cl", "4i", 0.2271, 0, 0.2823]], "relaxed_in": "r²SCAN+rVV10", "before_relaxation": {"source": "a calculated one from the Alexandria database", "space_group": "C2/m", "cell": {"a": 17.137, "b": 4.138, "c": 7.64, "beta": 104.41}, "sites": [["U", "4i", 0.0524, 0, 0.2753], ["O", "2a", 0, 0, 0], ["O", "4i", 0.4505, 0, 0.7167], ["Cl", "4i", 0.096, 0, 0.6467], ["Cl", "4i", 0.1945, 0, 0.2451]]}}, "notes_on_the_results": {"notes": ["The crystal's relaxation moved far from the starting structure.", "Through its 3 O and 3 Cl, U shares an edge with 1 U, and corners with 3 U (U–O–U 173 to 180°).", "The strongest bonds, judged by their lengths, form layers, and the shortest contact between those is O–Cl at 3.13 Å.", "The crystal lies 42 meV per atom above another structure of this formula, one from our own calculations in space group C2/m too but with its atoms arranged differently. That structure has a formation energy of −2.751 eV per atom and 22.6 Å³ per atom, and is listed with 18 atoms in its primitive cell. On its own mesh of k-points, that structure's gap is 1.1 eV in r²SCAN+rVV10 (a full calculation may find another magnetic order, and a gap that differs by about 1 eV).", "Its gap is called direct or indirect in the zone of the magnetic cell, which is twice as large as the crystal's primitive cell and folds its bands. r²SCAN puts the filled 5f levels of uranium too high and the empty ones too low, so the real gap may be much wider than r²SCAN's, as it was by 1.5 to 2 eV in our tests of three dioxides."]}, "run_times": {"relaxation_and_ground_state": ["The learned potential PET-OMat, first guess at the structure, which DFT may not use (9 atoms): 9 s on 4 vCPUs (AMD EPYC).", "r²SCAN+rVV10 single point, 4 runs (9 atoms): from 15 s (96 k-points, light settings) to 34 s (96 k-points, spin-polarised, light settings) on 4 vCPUs (Intel Xeon), summing to 1.7 min.", "r²SCAN+rVV10 single point, 16 runs (spin-polarised): from 6 s (18 atoms, 48 k-points, light settings) to 17 s (9 atoms, 120 k-points, light settings) on 16 vCPUs, summing to 2.8 min.", "r²SCAN+rVV10 relaxation, 5 runs (spin-polarised): from 25 s (9 atoms, 200 k-points, 2 steps) to 3.2 min (18 atoms, 120 k-points, 3 steps) on 16 vCPUs, summing to 8.4 min.", "r²SCAN+rVV10 single point with band energies, 3 runs (18 atoms, spin-polarised): from 19 s (18 k-points, bands at 13 k-points) to 87 s (120 k-points, bands at 124 k-points) on 16 vCPUs, summing to 2.1 min.", "r²SCAN+rVV10+SOC single point with band energies, 2 runs (18 atoms, 18 k-points): 51 s (bands at 13 k-points) and 56 s (with a search for the band edges over many further k-points) on 16 vCPUs (Intel Xeon).", "Together these used 4.2 vCPU-hours."]}}